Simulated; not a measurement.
{"formula": "C9H12Cl2N4", "space_group": "P-1", "property": "band gap", "method": {"name": "HSE06, without phonons or spin–orbit coupling, but for the values that name the coupling", "program": "dft", "known_error": "In our tests on crystals of molecules or rare-gas atoms, HSE06's gap was 2 to 4.6 eV narrower than our G₀W₀'s and 3.8 narrower than one measured band gap, though 0.3 above one edge of absorption."}, "notes": ["HSE06's band edges were sought on its k-mesh, at points where the ground state's bands lie at or near their edges, and where its own levels pointed to a narrower gap. So a place that symmetry doesn't fix is usually taken from those bands, and is only rough.", "Coordinates of k are in the reciprocal axes of the conventional cell."], "values": {"band_gap_eV": 4.66, "gap_type": "direct", "valence_top_at": "near k = (0.28, 0.33, 0.56)", "conduction_bottom_at": "near k = (0.28, 0.33, 0.56)", "least_direct_gap_eV": 4.66, "band_gap_with_spin_orbit_eV": 4.66}, "structure": {"cell": {"a": 6.445, "b": 7.134, "c": 11.997, "alpha": 86.21, "beta": 78.02, "gamma": 79.91}, "sites": [["C", "2i", 0.0094, 0.2057, 0.3741], ["C", "2i", 0.0195, 0.7388, 0.5144], ["C", "2i", 0.0509, 0.8421, 0.1129], ["C", "2i", 0.1483, 0.861, 0.793], ["C", "2i", 0.1682, 0.8183, 0.6696], ["C", "2i", 0.1826, 0.3694, 0.8279], ["C", "2i", 0.2294, 0.7098, 0.4517], ["C", "2i", 0.2915, 0.1705, 0.7877], ["C", "2i", 0.368, 0.7921, 0.5964], ["H", "2i", 0.0162, 0.798, 0.8448], ["H", "2i", 0.1132, 0.2858, 0.5222], ["H", "2i", 0.1381, 0.5607, 0.0746], ["H", "2i", 0.1675, 0.1884, 0.3189], ["H", "2i", 0.1372, 0.4606, 0.7569], ["H", "2i", 0.2563, 0.038, 0.0829], ["H", "2i", 0.2832, 0.4372, 0.87], ["H", "2i", 0.2968, 0.7964, 0.8211], ["H", "2i", 0.3513, 0.8217, 0.0141], ["H", "2i", 0.3633, 0.1695, 0.697], ["H", "2i", 0.4142, 0.1066, 0.8361], ["H", "2i", 0.5105, 0.8102, 0.6268], ["N", "2i", 0.011, 0.6703, 0.0917], ["N", "2i", 0.112, 0.0637, 0.813], ["N", "2i", 0.228, 0.9081, 0.064], ["N", "2i", 0.3999, 0.7388, 0.4885], ["Cl", "2i", 0.2769, 0.6181, 0.316], ["Cl", "2i", 0.366, 0.3054, 0.1027]], "relaxed_in": "r²SCAN+rVV10", "starting_structure": "a measured one from the Crystallography Open Database"}, "ground_state": {"method": "r²SCAN+rVV10", "program": "dft", "energy_above_hull_meV_per_atom": 218, "band_gap_eV": 3.61, "magnetic_order": "none"}, "notes_on_the_results": {"notes": ["The valence bands are as high at the zone-boundary point k = (0.5, 0.5, 0.5), to within 0.01 eV.", "Spin–orbit coupling doesn't change the gap in r²SCAN on this structure, and so is taken not to change HSE06's.", "The remaining notes are on the crystal's structure and ground state.", "Its volume ends 6% smaller than in the measured structure from which it began. The calculation leaves out thermal and zero-point expansion."]}, "run_times": {"this_property": ["HSE06 single point with band energies (54 atoms, 12 k-points, bands at 9 k-points): 35 s on 16 vCPUs (AMD EPYC).", "r²SCAN single point, 2 runs (54 atoms): 7 s (24 k-points) and 18 s (90 k-points) on 16 vCPUs (AMD EPYC).", "r²SCAN single point with band energies, 2 runs (54 atoms, 24 k-points): 16 s (bands at 69 k-points) and 24 s (bands at 104 k-points) on 16 vCPUs (AMD EPYC).", "r²SCAN+SOC single point with band energies (54 atoms, 24 k-points, with a search for the band edges over many further k-points): 22 s on 16 vCPUs (AMD EPYC).", "Together these used 33 vCPU-minutes.", "Of these, the runs added for a study of the band edges with spin–orbit coupling (methods run: r²SCAN, r²SCAN+SOC) used 23 vCPU-minutes.", "A calculation may also rest on runs that weren't added for it."]}}